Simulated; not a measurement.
{"formula": "InVO4", "space_group": "C2/m", "property": "electronic permittivity and Born charges", "method": {"name": "HSE06 perturbation theory, with the ions held, on the structure from r²SCAN", "program": "dft", "known_error": "In our tests of HSE06 on 19 crystals without moments, the electronic permittivity was typically 2% from the measured one, and at worst 35% too low."}, "notes": ["The indices and the reflectance, at normal incidence, hold well below the gap and above the vibrations, and the polarisability is by Clausius and Mossotti's relation. A single permittivity is a mean over directions, and the single index and the reflectance follow from the mean electronic permittivity. The principal indices are listed lowest first, and the birefringence is their spread.", "Tensors have x along a and y in the plane of a and b, and a Born tensor is that of the atom at its site's listed position, with a row for each direction of the field. An element's sites are numbered in the structure's order.", "The remaining notes are on the crystal's structure and ground state.", "A crystal with this formula and space group has been made, but this one began from another, predicted structure, and needn't have the same arrangement of atoms.", "In our tests on thirteen oxides of pentavalent V, the gap in r²SCAN was from 13% narrower than the measured one to 30% wider, and more often wider."], "caution": "Some of these results are doubtful; see the notes after them.", "structure": {"cell": {"a": 12.863, "b": 3.71, "c": 6.873, "beta": 106.64}, "sites": [["In", "4i", 0.1948, 0, 0.2923], ["V", "4i", 0.0944, 0, 0.7224], ["O", "4i", 0.0439, 0, 0.3523], ["O", "4i", 0.1299, 0, -0.0266], ["O", "4i", 0.2397, 0, 0.6473], ["O", "4i", 0.3824, 0, 0.3101]], "relaxed_in": "r²SCAN", "starting_structure": "a guess, made by putting other elements into a known structure and scaling its cell"}, "values": {"electronic_permittivity": 4.62, "refractive_index": 2.15, "principal_refractive_indices": [1.96, 2.135, 2.336], "birefringence": 0.376, "reflectance_below_the_gap": 0.133, "electronic_polarisability_Å3_per_formula_unit": 10.3, "electronic_permittivity_tensor": [[4.32, 0, 0.33], [0, 5.46, 0], [0.33, 0, 4.07]], "born_charges_e": [{"site": "In", "mean": 3.81, "tensor": [[4.24, 0, -0.14], [0, 3.13, 0], [0.21, 0, 4.07]]}, {"site": "V", "mean": 5.99, "tensor": [[4.82, 0, 1.27], [0, 8.5, 0], [0.77, 0, 4.65]]}, {"site": "O1", "mean": -2.3, "tensor": [[-4.05, 0, -0.86], [0, -1.11, 0], [-0.94, 0, -1.75]]}, {"site": "O2", "mean": -2.04, "tensor": [[-0.74, 0, -0.54], [0, -1.15, 0], [-0.15, 0, -4.22]]}, {"site": "O3", "mean": -2.39, "tensor": [[-2.79, 0, 0.3], [0, -2.48, 0], [0.06, 0, -1.89]]}, {"site": "O4", "mean": -3.07, "tensor": [[-1.48, 0, -0.03], [0, -6.89, 0], [0.06, 0, -0.86]]}]}, "ground_state": {"method": "r²SCAN", "program": "dft", "energy_above_hull_meV_per_atom": 112, "magnetic_order": "none"}, "notes_on_the_results": {"notes": ["The structure's stability wasn't tested in HSE06. In r²SCAN a vibration at Γ is imaginary, at 261i cm⁻¹.", "The remaining notes are on the crystal's structure and ground state.", "The crystal lies 112 meV per atom above another structure of this formula, a measured one (COD 2106117) in space group Cmcm."]}, "run_times": {"this_property": ["HSE06 single point (12 atoms, 36 k-points): 26 s on 16 vCPUs (AMD EPYC).", "HSE06 DFPT permittivity and Born charges with their ground state (12 atoms, 36 k-points, further k-points of its own for the field's response): 53 s on 16 vCPUs (Intel Xeon).", "Together these used 21 vCPU-minutes."]}}